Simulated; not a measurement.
{"formula": "Y2Ag2Te3S", "space_group": "Cm", "property": "band gap", "method": {"name": "HSE06, without phonons or spin–orbit coupling, but for the values that name the coupling", "program": "dft", "known_error": "In our tests on 80 compounds of Cu or Ag, HSE06 missed the measured gap by 0.35 eV on average, and was usually too narrow."}, "notes": ["The change that spin–orbit coupling makes to the gap is from HSE06 made self-consistent with it."], "structure": {"cell": {"a": 9.536, "b": 10.269, "c": 4.445, "beta": 91.05}, "sites": [["Ag", "4b", 0, 0.2465, 0], ["Y", "2a", 0.2502, 0, 0.17], ["Y", "2a", 0.7044, 0, 0.7435], ["Te", "2a", 0.9336, 0, 0.251], ["Te", "4b", 0.2469, 0.2061, 0.6768], ["S", "2a", 0.5349, 0, 0.227]], "relaxed_in": "r²SCAN+rVV10", "starting_structure": "a calculated one from the Open Quantum Materials Database"}, "values": {"band_gap_eV": 1.15, "gap_type": "direct", "valence_top_at": "Γ", "conduction_bottom_at": "Γ", "least_direct_gap_eV": 1.15, "band_gap_with_spin_orbit_eV": 1.08, "least_direct_gap_with_spin_orbit_eV": 1.08}, "ground_state": {"method": "r²SCAN+rVV10", "program": "dft", "energy_above_hull_meV_per_atom": 49, "band_gap_eV": 0.8, "band_gap_with_spin_orbit_eV": 0.75, "magnetic_order": "none"}, "run_times": {"this_property": ["HSE06 single point with band energies (8 atoms, 90 k-points, bands at 4 k-points): 3.2 min on 16 vCPUs (AMD EPYC).", "HSE06 single point, 2 runs (8 atoms): 20 s (16 k-points) and 2.1 min (90 k-points) on 16 vCPUs.", "HSE06+SOC single point (8 atoms, 16 k-points): 2.1 min on 16 vCPUs (Intel Xeon).", "Together these used 2.1 vCPU-hours."]}}